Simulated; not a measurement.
{"formula": "La2Ir3PtGe4", "space_group": "P-4m2", "property": "electric field gradients and quadrupole couplings", "method": {"name": "r²SCAN", "program": "dft", "known_error": "These runs use's own PAW data, which differ from the ground state's."}, "notes": ["The gradients are for atoms at rest. Vzz is the tensor's principal value of largest size. A coupling is the size of eQVzz/h, for the isotope's tabulated quadrupole moment Q (Stone, IAEA, INDC(NDS)-0833, 2021). A site's number counts its element's sites in the structure's order.", "Spin–orbit coupling is left out, which can move the gradients at and beside Ir and Pt. In our tests it moved some heavy elements' by next to nothing, and Bi's in Bi₂Se₃ by over half.", "We haven't compared a gradient at Pt with measurement, so the known error doesn't cover it."], "caution": "Some of these results are doubtful; see the notes after them.", "structure": {"cell": {"a": 4.29, "c": 10.252}, "sites": [["La", "2g", 0, 0.5, 0.2597], ["Ir", "1a", 0, 0, 0], ["Ir", "2g", 0, 0.5, 0.6258], ["Pt", "1b", 0.5, 0.5, 0], ["Ge", "1c", 0.5, 0.5, 0.5], ["Ge", "1d", 0, 0, 0.5], ["Ge", "2g", 0, 0.5, 0.8648]], "relaxed_in": "r²SCAN", "starting_structure": "a calculated one from the Alexandria database"}, "values": {"sites": {"La": {"Vzz_1e21_V_per_m2": 5.87, "asymmetry": 0.22, "isotope": "139La", "quadrupole_coupling_size_MHz": 29.2, "highest_NQR_line_MHz": 6.23}, "Ir1": {"Vzz_1e21_V_per_m2": -6.11, "asymmetry": 0.0, "Vzz_axis": "along c", "isotope": "191Ir", "quadrupole_coupling_size_MHz": 121, "highest_NQR_line_MHz": 60.3}, "Ir2": {"Vzz_1e21_V_per_m2": 2.12, "asymmetry": 0.93, "Vzz_axis": "at right angles to c", "isotope": "191Ir", "quadrupole_coupling_size_MHz": 41.8, "highest_NQR_line_MHz": 23.7}, "Pt": {"Vzz_1e21_V_per_m2": 1.97, "asymmetry": 0.0}, "Ge1": {"Vzz_1e21_V_per_m2": -6.16, "asymmetry": 0.0, "isotope": "73Ge", "quadrupole_coupling_size_MHz": 29.2, "highest_NQR_line_MHz": 4.86}, "Ge2": {"Vzz_1e21_V_per_m2": -6.21, "asymmetry": 0.0, "isotope": "73Ge", "quadrupole_coupling_size_MHz": 29.4, "highest_NQR_line_MHz": 4.91}, "Ge3": {"Vzz_1e21_V_per_m2": -5.13, "asymmetry": 0.67, "isotope": "73Ge", "quadrupole_coupling_size_MHz": 24.3, "highest_NQR_line_MHz": 3.9}}}, "ground_state": {"method": "r²SCAN", "program": "dft", "energy_above_hull_meV_per_atom": 42, "magnetic_order": "none"}, "notes_on_the_results": {"notes": ["At Ir2, a coarser mesh of k-points changes the gradient by 9%.", "By Löwdin's projections in the DFT code, Ir1's d orbitals hold 8.08 electrons, and dxy + dx²−y² − (dxz + dyz)/2 − dz² is −0.15, with z along the axis of Vzz; Ir2's d orbitals hold 8.10 electrons, and dxy + dx²−y² − (dxz + dyz)/2 − dz² is +0.03, with z along the axis of Vzz. These counts move charge from anions to cations, so they compare only between sites with like neighbours, and to about 0.03 electron. A positive imbalance makes Vzz more positive, but uneven p orbitals, which aren't counted, often outweigh it.", "The gradient at Pt is what is left of large parts that cancel.", "The gradient at Ir1 and Ir2 is less sure than the known error says.", "At La, Pt, Ge1, Ge2 and Ge3, a coarser mesh of k-points may change the gradient by up to a quarter, or by 0.04 × 10²¹ V/m² where it is small.", "Where the asymmetry is near 1, Vzz's sign and axis say little."]}, "run_times": {"this_property": ["r²SCAN single point with electric field gradients (10 atoms, 2,250 k-points): 2.2 min on 4 vCPUs (Intel Xeon).", "r²SCAN single point with electric field gradients on a coarser k-mesh as a check (10 atoms, 968 k-points): 60 s on 4 vCPUs (Intel Xeon).", "r²SCAN single point (10 atoms, 486 k-points): 44 s on 4 vCPUs (AMD EPYC).", "Together these used 16 vCPU-minutes."]}}